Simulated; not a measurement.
{"formula": "CoIr2", "space_group": "P-3m1", "property": "magnetic ground state among collinear orders", "method": {"name": "r²SCAN", "program": "dft", "known_error": "On metals of V to Ni other than oxides and halides in our tests, it told rightly whether a magnet has a net moment or is an antiferromagnet in 82 of 96, made strong magnets' net moments 14% too large on average, and gave moments to 13 of 22 that have no magnetic order. Its competing phases and elements may have used any of our builds. Put on one zero, their energies agreed within 0.13 meV per atom in nine of ten, but about one magnetic run in fifty ended in another state."}, "notes": ["The moments are spins alone, and a site's is that within a sphere whose radius is about 0.4 of its atom's shortest bond.", "The values with spin–orbit coupling rest on a further run, with no atom moved and the spins started along c. All the others leave it out.", "r²SCAN puts the magnetic metals Cr, Fe and Co too low in energy beside many of their compounds, so one that has been made can seem unstable, most of all where that element is among its competing phases.", "Plain r²SCAN's moments in the antiferromagnetic metals that we tested were about right where the measured ones are large, but 1 to 2 μB too high where those are about 2 μB or less. Plain r²SCAN also gives moments, small or large, to many metals that have no magnetic order."], "caution": "Some of these results are doubtful; see the notes after them.", "structure": {"cell": {"a": 2.677, "c": 6.416}, "sites": [["Co", "1a", 0, 0, 0], ["Ir", "2d", "1/3", "2/3", 0.3224]], "relaxed_in": "r²SCAN", "starting_structure": "a calculated one from the Alexandria database"}, "values": {"magnetic_order": "antiferromagnetic", "kind_of_order_is_decided_in_this_method": true, "net_moment_μB_per_formula_unit": 0.0, "site_moments_μB": {"Co": [2.0, -2.0], "Ir": [0.25, -0.25]}, "with_spin_orbit": {"sizes_of_spin_moments_μB": {"Co": 1.99, "Ir": 0.24}}, "without_it_on_the_same_k_points": {"sizes_of_spin_moments_μB": {"Co": 2.0, "Ir": 0.27}}, "list_of_orders": [{"order": "the ground state's order (spins opposed in none of the Co–Co pairs at 2.68 Å and all at 6.42 Å)", "energy_meV_per_magnetic_atom": -30}, {"order": "spins opposed in none of the Co–Co pairs at 2.68 Å and half at 6.42 Å", "energy_meV_per_magnetic_atom": -13.8}, {"order": "parallel spins", "energy_meV_per_magnetic_atom": 0}, {"order": "spins opposed in 1/3 of the Co–Co pairs at 2.68 Å and none at 6.42 Å", "energy_meV_per_magnetic_atom": 67}]}, "ground_state": {"method": "r²SCAN", "program": "dft", "energy_above_hull_meV_per_atom": 38}, "notes_on_the_results": {"notes": ["By their coarse meshes of k-points, the list's energies can be several meV off.", "Spins are parallel out to 5.35 Å, and opposed in all of the Co–Co pairs at 6.42 Å and in all at 6.95 Å. The spins form alternating (001) layers, 6.4 Å apart.", "This is the lowest state found from nine collinear starts. The list's distances and energies, per Co, are from rougher runs with fewer k-points, on the structure relaxed from parallel spins. With the two compared states relaxed and with the full k-points, this state lies 25 meV per Co below parallel spins. The list leaves out further states, from +129 up."]}}